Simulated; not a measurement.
{"reaction": "Ba(NMe2)2 → BaH(NMe2) + MeN=CH2", "what": "β-Hydride elimination from NMe2 in bis(dimethylamido)barium, in the gas", "ligands": {"NMe2": "dimethylamido"}, "about": "Each species is calculated as one uncharged molecule in vacuum, in its lowest form found, whatever its form in a real solid, liquid or vapour. Molecules are chosen to fill series, and some have never been made.", "series": ["β-Hydride elimination from NMe2 in M(NMe2)2, in the gas", "β-Hydride elimination from X in BaX2, in the gas"], "method": {"program": "The DFT code, in Gaussian basis sets, with all electrons and scalar relativity (X2C).", "structures": "Shapes, conformers and spins were searched with the learned potential OrbMol-v2. The lowest few of each spin were then relaxed in PBE0-D3(BJ), which also gave the harmonic vibrations. That used x2c-TZVPPall on C and H, and the energies' basis on other atoms.", "energies": "Single points on those structures, each with a search for lower electronic states, in x2c-TZVPPall (quadruple zeta from K on) with added diffuse functions, and with no counterpoise correction. Open shells are unrestricted, and so is a singlet where that lowers it. Each species has the spin that is lowest in ωB97M-V, which is the main method. ωB97M(2) is a double hybrid.", "CCSD(T)": "On restricted Hartree–Fock orbitals, in x2c-TZVPPall, plus MP2's change on going to x2c-QZVPPall with added diffuse functions. Hf to Hg instead have cc-pwCVTZ-PP and cc-pwCVQZ-PP, with core potentials. The valence is correlated, with any shells just under it, and the rest is frozen. It isn't extrapolated to a complete basis.", "thermal_terms": "An ideal gas at 1 bar, of rigid rotors with PBE0-D3(BJ)'s unscaled harmonic vibrations. The entropy of modes under about 100 cm⁻¹ is damped by Grimme's formula. Only one conformer counts, so entropies and free energies of floppy molecules are rough. All the methods share these terms, and the spin–orbit shift.", "charges_and_bond_orders": "Intrinsic charges and spin populations come from the DFT code's own form of intrinsic atomic orbitals, and bond orders are Wiberg–Mayer indices in similar orbitals.", "spin_orbit_coupling": "Its shift is that of self-consistent two-component PBE0, in a triple-zeta basis with spin–orbit core potentials on heavy atoms. A light degenerate radical has its first-order lowering instead, and a free F, Cl or Br atom has its hydride's shift plus that lowering (an atom's from the DFT code's built-in PBE atom)."}, "check_against_measurements": "This kind of step is unchecked, as the check had no such case. On 16 measured enthalpies of reductive elimination (of H2, CH4, SiH4 or a halogen, mostly from groups 13 and 14), ωB97M-V is off by a mean of 11 kJ/mol (3.7%), and passes the marks that were set beforehand.", "check_of_the_search": "Of 139 random reactions that were searched again, with 2.5 times the effort and other random starts, 0 of 263 species and 2 of 32 saddles came out over 4 kJ/mol lower. The largest fall in a barrier was 41 kJ/mol (13%). The reaction enthalpies moved by a mean of 0.1 kJ/mol (0.04%). That leaves out 1 whose repeat hadn't ended.", "products_less_reactants": {"enthalpy_at_298_K_kJ_per_mol": {"ωB97M-V": 166.3, "PBE0-D3(BJ)": 181.2, "r²SCAN-D4": 176.7, "ωB97M(2)": 171.2, "CCSD(T)": 167.1}, "agreement": "The 5 values agree on its sign. They span 15 kJ/mol, or 9% of ωB97M-V's.", "its_parts_kJ_per_mol": {"ωB97M-V electronic energy": 184.9, "spin–orbit shift": 0.1, "PBE0-D3(BJ) zero-point energy": -18.9, "heating to 298 K": 0.2}, "PBE0-D3(BJ)_entropy_at_298_K_J_per_mol_K": 169, "ωB97M-V_Gibbs_energy_at_1_bar_kJ_per_mol": {"298 K": 116, "500 K": 78, "700 K": 41}, "D3(BJ)_dispersion's_part_of_PBE0's_value_kJ_per_mol": 8.7}, "barrier": {"path": "One step, in the reactant's spin, in which a hydrogen moves from the ligand's β carbon to the centre, through a four-membered ring. No other mechanism was searched, and one may be faster.", "search": "It's the lowest found in 24 tries with the learned potential OrbMol-v2, refined in PBE0-D3(BJ). It was followed downhill to both sides in PBE0-D3(BJ) too.", "check_against_measurements": "This reaction counts as unchecked, as the check had too few cases like it. A check on 9 measured activation energies (of β-hydride elimination from alkyls of B, Al and Ga, and of the decay of SiH4, Si2H6 and GeH4) missed its marks, as only 5 gave a saddle in PBE0. With ωB97M-V added for such saddles, 9 of the same cases give one, and ωB97M-V is off by a mean of 10 kJ/mol (6.3%), and most on Si2H6, whose saddle lies under its products. Its changes between like molecules are 83% off, and too few are clear for a verdict.", "notes": ["In enthalpy the saddle lies below the separate products, so parting those takes more than this barrier."], "from_the_separate_reactants_to_the_saddle_without_tunnelling": {"enthalpy_at_298_K_kJ_per_mol": {"ωB97M-V": 100.6, "PBE0-D3(BJ)": 115.1, "r²SCAN-D4": 108.4, "ωB97M(2)": 105.6, "CCSD(T)": 101.2}, "agreement": "The 5 values agree on its sign. They span 15 kJ/mol, or 14% of ωB97M-V's.", "its_parts_kJ_per_mol": {"ωB97M-V electronic energy": 116.7, "spin–orbit shift": 0.1, "PBE0-D3(BJ) zero-point energy": -15.7, "heating to 298 K": -0.5}, "PBE0-D3(BJ)_entropy_at_298_K_J_per_mol_K": 7, "ωB97M-V_Gibbs_energy_at_1_bar_kJ_per_mol": {"298 K": 99, "500 K": 97, "700 K": 94}, "D3(BJ)_dispersion's_part_of_PBE0's_value_kJ_per_mol": -2.9}, "saddle_in_PBE0-D3(BJ)": {"imaginary_wavenumber_cm⁻¹": 121, "breaking": [{"bond": "C–H", "length_Å": 2.726, "order": 0.07}, {"bond": "Ba–N", "length_Å": 2.776, "order": 0.11}], "forming": [{"bond": "Ba–H", "length_Å": 2.334, "order": 0.45}], "moving_hydrogen's_intrinsic_charge_e": -0.74, "centre's_intrinsic_charge_e": 1.76, "atoms_Å": "Ba 0.000 0.000 0.000; C -1.469 2.654 -1.473; N -0.210 2.010 -1.262; C 0.831 2.634 -2.021; H -1.480 3.716 -1.163; H -1.794 2.645 -2.532; H -2.268 2.157 -0.900; H 0.636 2.625 -3.112; H 1.788 2.120 -1.867; H 0.990 3.695 -1.753; C -0.477 -0.762 -3.516; N -0.250 -1.523 -2.307; C 0.798 -2.233 -2.231; H -1.452 -1.029 -3.929; H -0.505 0.302 -3.263; H 0.295 -0.934 -4.275; H 2.119 -0.954 -0.218; H 1.522 -2.307 -3.048; H 1.009 -2.808 -1.335"}}, "rates": {"method": "Transition-state theory for this one path, with no tunnelling or recrossing. It's capped where the step or its reverse would outrun the collisions of hard spheres 5 Å across. It's the forward rate alone, in the high-pressure limit, so a small molecule at a reactor's pressure can be far slower, and a surface far faster. The rates aren't checked against measurements, and an error of 10 kJ/mol changes one 8-fold at 300 °C. The methods share their entropies, whose error can be tenfold too, and isn't in the spread.", "200 °C": {"log10_of_the_rate_per_s": {"ωB97M-V": 0.6, "PBE0-D3(BJ)": -1.1, "r²SCAN-D4": -0.6, "ωB97M(2)": 0.0, "CCSD(T)": 0.5}, "spread_across_methods_in_powers_of_ten": 1.6, "in_ωB97M-V": {"set_by": "the products' parting", "ΔH_kJ_per_mol": 165, "log10_of_the_prefactor_of_exp(−ΔH/RT)_per_s": 18.9}}, "300 °C": {"log10_of_the_rate_per_s": {"ωB97M-V": 3.9, "PBE0-D3(BJ)": 2.5, "r²SCAN-D4": 2.9, "ωB97M(2)": 3.4, "CCSD(T)": 3.8}, "spread_across_methods_in_powers_of_ten": 1.4, "in_ωB97M-V": {"set_by": "the products' parting", "ΔH_kJ_per_mol": 165, "log10_of_the_prefactor_of_exp(−ΔH/RT)_per_s": 18.9}}, "400 °C": {"log10_of_the_rate_per_s": {"ωB97M-V": 5.8, "PBE0-D3(BJ)": 4.7, "r²SCAN-D4": 5.2, "ωB97M(2)": 5.4, "CCSD(T)": 5.8}, "spread_across_methods_in_powers_of_ten": 1.1, "in_ωB97M-V": {"set_by": "the saddle", "ΔH_kJ_per_mol": 102, "log10_of_the_prefactor_of_exp(−ΔH/RT)_per_s": 13.7}}}, "species": [{"species": "Ba(NMe2)2", "name": "bis(dimethylamido)barium", "formula": "C4H12BaN2", "spin": "singlet", "starts_relaxed": {"by the learned potential": 32, "by DFT, until clearly higher": 3}, "in_PBE0-D3(BJ)": {"bonds_to_the_centre": [{"ligand": "NMe2", "count": 2, "distances_Å": {"Ba–N": 2.384}, "bond_order": 0.36, "relaxed_force_constant_N_per_m": 143, "ligand's_intrinsic_charge_e": -0.96}], "angles_degrees": {"N–Ba–N": [117]}, "centre's_charge_e": {"intrinsic": 1.93, "Bader": 1.49}, "dipole_moment_D": 5.47, "highest_filled_level_eV": -4.59, "orbital_gap_eV": 3.42, "zero_point_energy_kJ_per_mol": 415.5, "entropy_at_298_K_J_per_mol_K": 446, "strongest_harmonic_infrared_bands_[cm⁻¹,km/mol]": [[962, 264], [1219, 151], [2890, 399], [2905, 862], [2959, 213]], "atoms_Å": "Ba 0.000 0.000 0.000; C -0.836 3.183 0.047; N -0.474 2.161 -0.887; C -0.470 2.668 -2.228; H -0.145 4.048 0.047; H -1.846 3.602 -0.125; H -0.840 2.795 1.080; H -1.456 3.056 -2.546; H -0.193 1.883 -2.941; H 0.244 3.499 -2.373; C 0.752 -1.683 -2.983; N 0.607 -1.700 -1.557; C 0.891 -2.998 -1.028; H 0.074 -2.391 -3.495; H 0.533 -0.687 -3.386; H 1.773 -1.945 -3.317; H 0.780 -3.013 0.070; H 1.922 -3.345 -1.236; H 0.221 -3.790 -1.414"}}, {"species": "BaH(NMe2)", "name": "(dimethylamido)hydridobarium", "formula": "C2H7BaN", "spin": "singlet", "starts_relaxed": {"by the learned potential": 24, "by DFT, until clearly higher": 2}, "in_PBE0-D3(BJ)": {"bonds_to_the_centre": [{"ligand": "H", "count": 1, "distances_Å": {"Ba–H": 2.287}, "bond_order": 0.56, "relaxed_force_constant_N_per_m": 71, "ligand's_intrinsic_charge_e": -0.77}, {"ligand": "NMe2", "count": 1, "distances_Å": {"Ba–N": 2.347}, "bond_order": 0.39, "relaxed_force_constant_N_per_m": 157, "ligand's_intrinsic_charge_e": -0.98}], "angles_degrees": {"H–Ba–N": [113]}, "centre's_charge_e": {"intrinsic": 1.74, "Bader": 1.45}, "dipole_moment_D": 6.39, "highest_filled_level_eV": -4.93, "orbital_gap_eV": 3.67, "zero_point_energy_kJ_per_mol": 217.4, "entropy_at_298_K_J_per_mol_K": 355, "strongest_harmonic_infrared_bands_[cm⁻¹,km/mol]": [[120, 264], [306, 303], [1104, 758], [2916, 241], [2928, 166]], "atoms_Å": "Ba 0.000 0.000 0.000; H 0.120 -0.163 2.278; C -0.224 -2.589 -2.403; N -0.128 -2.087 -1.066; C -0.108 -3.151 -0.100; H 0.620 -3.246 -2.679; H -1.141 -3.180 -2.576; H -0.235 -1.765 -3.128; H 0.750 -3.835 -0.225; H -1.015 -3.780 -0.126; H -0.038 -2.752 0.926"}}, {"species": "MeN=CH2", "name": "N-methylmethanimine", "formula": "C2H5N", "smiles": "C=NC", "spin": "singlet"}], "run_times": ["search over shapes, conformers and spins, with the learned potential OrbMol-v2, 3 runs (8 to 19 atoms): 23 to 93 s each on 4 vCPUs (AMD EPYC).", "PBE0-D3(BJ) relaxations and vibrations, in the DFT code (19 atoms): 541 s on 8 vCPUs (AMD EPYC).", "single points in four functionals, with PBE0's charges and bond orders, in the DFT code, 2 runs (19 atoms): 141 to 146 s each on 8 vCPUs (AMD EPYC).", "PBE0-D3(BJ) relaxations and vibrations, in the DFT code, 2 runs (8 to 11 atoms): 34 to 159 s each on 4 vCPUs (AMD EPYC).", "single points in four functionals, with PBE0's charges and bond orders, in the DFT code, 2 runs (8 to 11 atoms): 23 to 171 s each on 4 vCPUs (AMD EPYC).", "PBE0 single points without and with spin–orbit coupling, in the DFT code, 2 runs (19 atoms): 12 to 14 s each on 8 vCPUs (AMD EPYC).", "CCSD(T) in a triple-zeta basis, and MP2 in a quadruple-zeta one, in the DFT code, 2 runs (19 atoms): 297 to 341 s each on 32 vCPUs (AMD EPYC).", "PBE0 single points without and with spin–orbit coupling, in the DFT code, 2 runs (8 to 11 atoms): 4 to 7 s each on 4 vCPUs (AMD EPYC).", "CCSD(T) in a triple-zeta basis, and MP2 in a quadruple-zeta one, in the DFT code (11 atoms): 55 s on 16 vCPUs (AMD EPYC).", "CCSD(T) in a triple-zeta basis, and MP2 in a quadruple-zeta one, in the DFT code (8 atoms): 6 s on 8 vCPUs (AMD EPYC).", "search for the saddle point, with the learned potential OrbMol-v2 (19 atoms): 491 s on 4 vCPUs (AMD EPYC).", "PBE0-D3(BJ) saddle search and vibrations, in the DFT code (19 atoms): 756 s on 8 vCPUs (AMD EPYC)."]}